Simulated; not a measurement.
{"formula": "Y8IrZn2", "space_group": "C2/m", "property": "relaxed structure and formation energy", "method": {"name": "r²SCAN", "program": "dft", "known_error": "On alloys and other crystals with few anions or none in our tests, it missed measured formation enthalpies by 0.05 eV per atom and volumes by 1.5% on average. Its competing phases and elements may have used any of our builds. Put on one zero, their energies agreed within 0.13 meV per atom in nine of ten, but about one magnetic run in fifty ended in another state."}, "notes": ["The values with spin–orbit coupling rest on a further run, with no atom moved and the spins started along c. All the others leave it out.", "The hull is built from a list of measured and predicted phases of these elements, in the same method. Most of those were relaxed by a learned potential and then loosely by DFT, which in a few left the potential's cell as it was.", "In our tests the cohesive energies of 22 transition metals missed by 0.4 eV per atom on average, and a compound carries its elements' errors in proportion.", "The states at the Fermi level are averaged over about 0.1 eV.", "A label such as Y1 counts that element's sites, in the structure's order.", "The formation energy is relative to hcp Y (ferromagnetic in r²SCAN, unlike the real metal; the moments lower that metal by about 40 meV per Y atom), fcc Ir and hcp Zn.", "Our list of phases has no other structure of this formula, so none was compared."], "caution": "Some of these results are doubtful; see the notes after them.", "values": {"formation_energy_eV_per_atom": -0.318, "energy_above_hull_meV_per_atom": 49, "cohesive_energy_eV_per_atom": 4.23, "band_gap_eV": 0.0, "states_at_fermi_level_per_eV_per_atom": 0.54, "unenhanced_sommerfeld_coefficient_mJ_per_K2_per_mol_of_atoms": 1.27, "density_g_per_cm3": 5.85, "volume_Å3_per_atom": 26.67, "magnetic_order": "ferromagnetic", "kind_of_order_is_decided_in_this_method": false, "net_moment_μB_per_formula_unit": 0.34, "formation_energy_with_spin_orbit_eV_per_atom": -0.316, "band_gap_with_spin_orbit_eV": 0.0, "states_at_fermi_level_with_spin_orbit_per_eV_per_atom": 0.54, "dimensions_of_bonding": 3, "is_polar": false, "nearest_neighbours_Å": {"Y–Zn": 2.82, "Y–Ir": 2.88}, "neighbours": {"Y1": "1 Ir at 2.92 Å, 8 Y at 3.39 to 3.67 Å and 2 Zn at 3.45 Å", "Y2": "1 Ir at 2.88 Å, 3 Zn (1 at 2.90 and 2 at 3.12 Å) and 7 Y at 3.44 to 3.67 Å", "Y3": "3 Zn (1 at 2.82 and 2 at 3.29 Å) and 8 Y at 3.45 to 3.64 Å", "Y4": "1 Zn at 2.94 Å, 2 Ir at 3.03 Å and 8 Y at 3.25 to 3.83 Å", "Ir": "8 Y (2 at 2.88, 2 at 2.92 and 4 at 3.03 Å) [cube]", "Zn": "9 Y at 2.82 to 3.45 Å"}, "lowest_mixture_of_other_formulas": [{"formula": "Y2Zn", "space_group": "Pnma", "share_of_atoms": 0.545, "formation_energy_eV_per_atom": -0.273, "structure_is_from": "OQMD"}, {"formula": "Y5Ir2", "space_group": "C2/c", "share_of_atoms": 0.318, "formation_energy_eV_per_atom": -0.685, "structure_is_from": "the Materials Project"}, {"formula": "Y", "share_of_atoms": 0.136}], "energy_above_that_mixture_meV_per_atom": 49}, "structure": {"cell": {"a": 17.658, "b": 5.122, "c": 6.721, "beta": 105.14}, "sites": [["Y", "4i", 0.0878, 0, 0.4337], ["Y", "4i", 0.1598, 0, 0.9681], ["Y", "4i", 0.2979, 0, 0.676], ["Y", "4i", 0.4705, 0, 0.2095], ["Ir", "2a", 0, 0, 0], ["Zn", "4i", 0.3114, 0, 0.2675]], "relaxed_in": "r²SCAN", "before_relaxation": {"source": "a calculated one from the Alexandria database", "space_group": "C2/m", "cell": {"a": 17.642, "b": 5.127, "c": 6.753, "beta": 105.08}, "sites": [["Y", "4i", 0.0889, 0, 0.4354], ["Y", "4i", 0.159, 0, 0.967], ["Y", "4i", 0.2977, 0, 0.6794], ["Y", "4i", 0.4716, 0, 0.2128], ["Ir", "2a", 0, 0, 0], ["Zn", "4i", 0.3113, 0, 0.2691]]}}, "notes_on_the_results": {"notes": ["DFT reaches this structure both by itself and after a learned potential has taken the relaxation's first steps. No distortion of lower symmetry was looked for, except any that an order of spins or orbitals brings, so the crystal may be unstable against one.", "The magnetic order is undecided, since the lowest states are too close to rank with confidence. DFT often gives a metal weak moments that the real one lacks, so this one's may not be real."]}, "run_times": {"relaxation_and_ground_state": ["The learned potential PET-MAD, first guess at the structure, which DFT may not use (11 atoms): 15 s on 4 vCPUs (AMD EPYC).", "r²SCAN single point, 2 runs (11 atoms, 36 k-points, spin-polarised): 18 to 25 s each on 4 vCPUs (AMD EPYC).", "r²SCAN single point, 12 runs: from 7 s (11 atoms, 196 k-points, light settings) to 1.7 min (22 atoms, 98 k-points, spin-polarised, light settings) on 16 vCPUs (AMD EPYC), summing to 6.3 min.", "r²SCAN relaxation, 2 runs (11 atoms, spin-polarised): 23 s (64 k-points, 4 steps) and 58 s (144 k-points, 8 steps) on 16 vCPUs (AMD EPYC).", "r²SCAN single point with band energies (11 atoms, 320 k-points, bands at 233 k-points, spin-polarised): 44 s on 16 vCPUs (AMD EPYC).", "r²SCAN single point with density of states (11 atoms, 72 k-points, 576-point k-mesh for the density of states, spin-polarised): 30 s on 16 vCPUs (AMD EPYC).", "r²SCAN+SOC single point with density of states (11 atoms, 72 k-points, 576-point k-mesh for the density of states): 1.8 min on 16 vCPUs (AMD EPYC).", "Together these used 2.9 vCPU-hours."]}}